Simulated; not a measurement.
{"material": "β-Ga₂O₃/β-Al₁.₅Ga₀.₅O₃ on β-Al₁.₂₅In₀.₂₅Ga₀.₅O₃(−201)", "family": "junctions of β-Ga₂O₃'s alloys", "design": {"substrate": "beta-Al1.25In0.25Ga0.5O3", "face": "-201", "first": "beta-Ga2O3", "second": "beta-Al1.5Ga0.5O3"}, "junction": "β-Ga₂O₃/β-Al₁.₅Ga₀.₅O₃ on β-Al₁.₂₅In₀.₂₅Ga₀.₅O₃(−201)", "structure": "β-gallia", "substrate": "β-Al₁.₂₅In₀.₂₅Ga₀.₅O₃", "face": "(−201)", "method": {"program": "dft", "version": "0.2.0 for most permittivities and relaxations of superlattices", "settings": "PAW at 520 eV. Each layer is relaxed in r²SCAN as a strained bulk crystal. Its band edges are those of a dielectric-dependent hybrid, which is PBE0 with its share of exact exchange set once to the inverse of the layer's electronic permittivity in r²SCAN. r²SCAN adds the shifts from a finer k-mesh and from spin–orbit coupling. The potentials at the atoms of an r²SCAN superlattice line up the two layers, whose middles are held while the interfaces relax, and the barriers are the mean of its two interfaces'."}, "check_against_measurements": {"summary": "The barrier for electrons was compared with 10 measured junctions of β-(Al,Ga)₂O₃ on β-Ga₂O₃ (Bhuiyan et al., 2020, 2021 and 2023; Wakabayashi et al., 2018), each a valence offset from photoemission plus measured gaps, with up to 52% Al, which was rounded to eighths. Its mean error was 0.07 eV in a value and 0.12 eV in a change between two junctions, but nine of the ten come from one laboratory and are uncertain by 0.15 to 0.2 eV, and four are on (100), which isn't offered here since its calculated value depends by up to 0.2 eV on where the alloy's cell is cut. The barrier for holes, on which the type of alignment rests, failed its check, and the face's effect, alloys with In or more Al, other substrates and the gaps are unchecked.", "properties": {"barrier for electrons": {"bar": "met", "least_change_taken_as_resolved": "0.2 eV"}}, "failed": {"barrier for holes": "an error in a change of 0.133 eV, against a bar of 0.06 and 0.125 for predicting no change"}}, "warnings": "An alloy is one small ordered cell, the interfaces are undoped, and the atoms don't vibrate. Whether a layer could be grown, or would relax its strain, separate or take another structure, is untested.", "definitions": "The barrier for electrons is the second layer's conduction edge less the first's, and that for holes is the first's valence edge less the second's. Of the four methods, the last is the result, and the only one that the check against measurements speaks of. The substrate only sets the lattice in the plane. Strain is positive under tension, against a lattice that in an alloy is interpolated linearly between calculated ones.", "barriers_from_the_first_layer_into_the_second_eV": {"r²SCAN": {"electrons": 1.128, "holes": 0.023}, "HSE06": {"electrons": 1.045, "holes": 0.059}, "dielectric-dependent hybrid": {"electrons": 1.231, "holes": 0.39}, "that hybrid with spin–orbit coupling": {"electrons": 1.23, "holes": 0.39}}, "calculated_alignment": "straddling (type I)", "layers": [{"material": "β-Ga₂O₃", "is_an_ordered_model_of_an_alloy": false, "strains_along_the_cell_vectors_in_the_plane_percent": [-0.58, -1.12], "principal_strains_in_the_plane_percent": [-1.12, -0.58], "strain_along_the_growth_percent": 0.64, "mean_bonds_A": {"Ga–O": 1.989, "Ga–O in tetrahedra": 1.84}, "electronic_permittivity_r2scan": 3.76, "share_of_exact_exchange": 0.266, "orbitals_of_the_edges_r2scan": {"valence": {"O 2p": 0.987, "Ga 3d": 0.007}, "conduction": {"O 2s": 0.321, "O 2p": 0.009, "Ga 4s": 0.655, "Ga 4p": 0.015}}, "gap_eV": {"r²SCAN": 3.093, "HSE06": 4.257, "dielectric-dependent hybrid": 5.153, "that hybrid with spin–orbit coupling": 5.153}, "structure_before_relaxing_A": {"symbols": ["O", "O", "O", "O", "O", "O", "O", "O", "O", "O", "O", "O", "Ga", "Ga", "Ga", "Ga", "Ga", "Ga", "Ga", "Ga"], "cell": [[14.651088, 0.0, 0.0], [0.0, 3.005, 0.0], [3.444226, 0.0, 4.714805]], "positions": [[3.282035, 0.0, 1.023113], [10.607579, 1.5025, 1.023113], [12.991388, 0.0, 1.037257], [5.665844, 1.5025, 1.037257], [8.17966, 0.0, 1.249423], [15.505204, 1.5025, 1.249423], [9.915654, 0.0, 3.465382], [2.59011, 1.5025, 3.465382], [5.103926, 0.0, 3.677548], [12.42947, 1.5025, 3.677548], [14.813279, 0.0, 3.691692], [7.487735, 1.5025, 3.691692], [5.002035, 0.0, 0.028289], [12.32758, 1.5025, 0.028289], [13.093279, 0.0, 4.686516], [5.767734, 1.5025, 4.686516], [14.658517, 0.0, 1.8152], [7.332973, 1.5025, 1.8152], [3.436797, 0.0, 2.899605], [10.762341, 1.5025, 2.899605]]}, "structure_after_relaxing_A": {"symbols": ["O", "O", "O", "O", "O", "O", "O", "O", "O", "O", "O", "O", "Ga", "Ga", "Ga", "Ga", "Ga", "Ga", "Ga", "Ga"], "cell": [[14.651088, 0.0, 0.0], [0.0, 3.005, 0.0], [3.400942, 0.0, 4.720759]], "positions": [[3.272348, 0.0, 1.020855], [10.597893, 1.5025, 1.020855], [12.982793, 0.0, 1.045993], [5.657249, 1.5025, 1.045993], [8.168448, 0.0, 1.245513], [15.493992, 1.5025, 1.245513], [9.883582, 0.0, 3.475247], [2.558038, 1.5025, 3.475247], [5.069237, 0.0, 3.674766], [12.394781, 1.5025, 3.674766], [14.779681, 0.0, 3.699905], [7.454137, 1.5025, 3.699905], [5.014171, 0.0, 0.010832], [12.339715, 1.5025, 0.010832], [13.037859, 0.0, 4.709928], [5.712315, 1.5025, 4.709928], [14.631822, 0.0, 1.841004], [7.306278, 1.5025, 1.841004], [3.420208, 0.0, 2.879755], [10.745752, 1.5025, 2.879755]]}}, {"material": "β-Al₁.₅Ga₀.₅O₃", "is_an_ordered_model_of_an_alloy": true, "strains_along_the_cell_vectors_in_the_plane_percent": [2.28, 2.14], "principal_strains_in_the_plane_percent": [2.14, 2.28], "strain_along_the_growth_percent": -1.42, "mean_bonds_A": {"Al–O": 1.953, "Al–O in tetrahedra": 1.784, "Ga–O in tetrahedra": 1.85}, "electronic_permittivity_r2scan": 3.18, "share_of_exact_exchange": 0.314, "orbitals_of_the_edges_r2scan": {"valence": {"O 2p": 0.983, "Al 3p": 0.008}, "conduction": {"O 2s": 0.3, "O 2p": 0.081, "Al 3s": 0.277, "Al 3p": 0.014, "Ga 4s": 0.328}}, "gap_eV": {"r²SCAN": 4.244, "HSE06": 5.361, "dielectric-dependent hybrid": 6.774, "that hybrid with spin–orbit coupling": 6.774}, "structure_before_relaxing_A": {"symbols": ["O", "O", "O", "O", "O", "O", "O", "O", "O", "O", "O", "O", "Al", "Al", "Al", "Al", "Al", "Ga", "Al", "Ga"], "cell": [[14.651088, 0.0, 0.0], [0.0, 3.005, 0.0], [3.300353, 0.0, 4.515719]], "positions": [[3.250815, 0.0, 0.979911], [10.576359, 1.5025, 0.979911], [12.959736, 0.0, 0.993458], [5.634192, 1.5025, 0.993458], [8.141533, 0.0, 1.196666], [15.467078, 1.5025, 1.196666], [9.809908, 0.0, 3.319054], [2.484364, 1.5025, 3.319054], [4.991705, 0.0, 3.522261], [12.317249, 1.5025, 3.522261], [14.700627, 0.0, 3.535808], [7.375082, 1.5025, 3.535808], [5.001172, 0.0, 0.027094], [12.326716, 1.5025, 0.027094], [12.950269, 0.0, 4.488625], [5.624725, 1.5025, 4.488625], [14.603126, 0.0, 1.738552], [7.277582, 1.5025, 1.738552], [3.348315, 0.0, 2.777167], [10.673859, 1.5025, 2.777167]]}, "structure_after_relaxing_A": {"symbols": ["O", "O", "O", "O", "O", "O", "O", "O", "O", "O", "O", "O", "Al", "Al", "Al", "Al", "Al", "Ga", "Al", "Ga"], "cell": [[14.651088, 0.0, 0.0], [0.0, 3.005, 0.0], [3.409364, 0.0, 4.510418]], "positions": [[3.27066, 0.0, 1.015036], [10.665473, 1.5025, 0.943897], [13.067103, -0.0, 0.916411], [5.632653, 1.5025, 0.964605], [8.235503, 0.0, 1.143861], [15.476524, 1.5025, 1.20653], [9.82495, -0.0, 3.366558], [2.583928, 1.5025, 3.303889], [4.993349, 0.0, 3.594007], [12.427799, 1.5025, 3.545813], [14.789793, -0.0, 3.495382], [7.394979, 1.5025, 3.566522], [4.942885, -0.0, 0.033218], [12.363147, 1.5025, -0.013069], [13.117568, 0.0, 4.477201], [5.697306, 1.5025, 4.523487], [14.660645, 0.0, 1.696434], [7.319306, 1.5025, 1.696035], [3.399807, -0.0, 2.813984], [10.741146, 1.5025, 2.814383]]}}], "superlattice": {"thicknesses_A": {"β-Al₁.₅Ga₀.₅O₃": 13.5, "β-Ga₂O₃": 14.2}, "atoms_held": [1, 4, 7, 10, 13, 16, 19, 22, 25, 28, 31, 34, 37, 40, 43, 46, 49, 52, 55, 58, 61, 64, 67, 70, 73, 76, 79, 82, 85, 88, 91, 94, 97, 100, 103, 106, 109, 112, 115, 118], "structure_before_relaxing_A": {"symbols": ["O", "O", "O", "O", "O", "O", "O", "O", "O", "O", "O", "O", "O", "O", "O", "O", "O", "O", "O", "O", "O", "O", "O", "O", "O", "O", "O", "O", "O", "O", "O", "O", "O", "O", "O", "O", "Al", "Al", "Al", "Al", "Al", "Al", "Al", "Al", "Al", "Al", "Al", "Al", "Al", "Al", "Al", "Ga", "Ga", "Ga", "Al", "Al", "Al", "Ga", "Ga", "Ga", "O", "O", "O", "O", "O", "O", "O", "O", "O", "O", "O", "O", "O", "O", "O", "O", "O", "O", "O", "O", "O", "O", "O", "O", "O", "O", "O", "O", "O", "O", "O", "O", "O", "O", "O", "O", "Ga", "Ga", "Ga", "Ga", "Ga", "Ga", "Ga", "Ga", "Ga", "Ga", "Ga", "Ga", "Ga", "Ga", "Ga", "Ga", "Ga", "Ga", "Ga", "Ga", "Ga", "Ga", "Ga", "Ga"], "cell": [[14.651088, 0.0, 0.0], [0.0, 3.005, 0.0], [5.77983, 0.0, 27.693531]], "positions": [[3.27066, 0.0, 1.015036], [6.680024, 0.0, 5.525454], [10.089388, 0.0, 10.035872], [10.665473, 1.5025, 0.943897], [14.074837, 1.5025, 5.454315], [2.833113, 1.5025, 9.964733], [13.067103, 0.0, 0.916411], [1.825379, 0.0, 5.426829], [5.234743, 0.0, 9.937247], [5.632653, 1.5025, 0.964605], [9.042017, 1.5025, 5.475023], [12.451381, 1.5025, 9.985441], [8.235503, 0.0, 1.143861], [11.644867, 0.0, 5.654279], [15.054231, 0.0, 10.164697], [0.825436, 1.5025, 1.20653], [4.2348, 1.5025, 5.716948], [7.644164, 1.5025, 10.227366], [9.82495, 0.0, 3.366558], [13.234314, 0.0, 7.876976], [16.643678, 0.0, 12.387394], [2.583928, 1.5025, 3.303889], [5.993292, 1.5025, 7.814307], [9.402656, 1.5025, 12.324725], [4.993349, 0.0, 3.594007], [8.402713, 0.0, 8.104425], [11.812077, 0.0, 12.614843], [12.427799, 1.5025, 3.545813], [15.837163, 1.5025, 8.056231], [4.595439, 1.5025, 12.566649], [14.789793, 0.0, 3.495382], [3.548069, 0.0, 8.0058], [6.957433, 0.0, 12.516218], [7.394979, 1.5025, 3.566522], [10.804343, 1.5025, 8.07694], [14.213707, 1.5025, 12.587358], [4.942885, 0.0, 0.033218], [8.352249, 0.0, 4.543636], [11.761613, 0.0, 9.054054], [18.142977, 1.5025, 27.680462], [1.121423, 1.5025, 4.497349], [4.530787, 1.5025, 9.007767], [13.117568, 0.0, 4.477201], [1.875844, 0.0, 8.987619], [5.285208, 0.0, 13.498037], [5.697306, 1.5025, 4.523487], [9.10667, 1.5025, 9.033905], [12.516034, 1.5025, 13.544323], [14.660645, 0.0, 1.696434], [3.418921, 0.0, 6.206852], [6.828285, 0.0, 10.71727], [7.319306, 1.5025, 1.696035], [10.72867, 1.5025, 6.206453], [14.138034, 1.5025, 10.716871], [3.399807, 0.0, 2.813984], [6.809171, 0.0, 7.324402], [10.218535, 0.0, 11.83482], [10.741146, 1.5025, 2.814383], [14.15051, 1.5025, 7.324801], [2.908786, 1.5025, 11.835219], [13.50044, 0.0, 14.552109], [16.901382, 0.0, 19.272868], [5.651236, 0.0, 23.993627], [6.174897, 1.5025, 14.552109], [9.575839, 1.5025, 19.272868], [12.976781, 1.5025, 23.993627], [8.559797, 0.0, 14.577247], [11.960739, 0.0, 19.298006], [15.361681, 0.0, 24.018765], [15.885341, 1.5025, 14.577247], [4.635195, 1.5025, 19.298006], [8.036137, 1.5025, 24.018765], [3.745452, 0.0, 14.776767], [7.146394, 0.0, 19.497526], [10.547336, 0.0, 24.218285], [11.070996, 1.5025, 14.776767], [14.471938, 1.5025, 19.497526], [17.87288, 1.5025, 24.218285], [5.460586, 0.0, 17.006501], [8.861528, 0.0, 21.72726], [12.26247, 0.0, 26.448019], [12.78613, 1.5025, 17.006501], [16.187072, 1.5025, 21.72726], [19.588014, 1.5025, 26.448019], [15.297329, 0.0, 17.20602], [18.698271, 0.0, 21.926779], [7.448125, 0.0, 26.647538], [7.971785, 1.5025, 17.20602], [11.372727, 1.5025, 21.926779], [14.773669, 1.5025, 26.647538], [10.356685, 0.0, 17.231159], [13.757627, 0.0, 21.951918], [17.158569, 0.0, 26.672677], [17.682229, 1.5025, 17.231159], [6.432083, 1.5025, 21.951918], [9.833025, 1.5025, 26.672677], [15.242263, 0.0, 13.542086], [3.992117, 0.0, 18.262845], [7.393059, 0.0, 22.983604], [7.916719, 1.5025, 13.542086], [11.317661, 1.5025, 18.262845], [14.718603, 1.5025, 22.983604], [8.614863, 0.0, 18.241182], [12.015805, 0.0, 22.961941], [15.416747, 0.0, 27.6827], [15.940407, 1.5025, 18.241182], [19.341349, 1.5025, 22.961941], [8.091203, 1.5025, 27.6827], [10.208826, 0.0, 15.372258], [13.609768, 0.0, 20.093017], [17.01071, 0.0, 24.813776], [17.53437, 1.5025, 15.372258], [6.284224, 1.5025, 20.093017], [9.685166, 1.5025, 24.813776], [13.6483, 0.0, 16.411009], [17.049242, 0.0, 21.131768], [5.799096, 0.0, 25.852527], [6.322756, 1.5025, 16.411009], [9.723698, 1.5025, 21.131768], [13.12464, 1.5025, 25.852527]]}, "structure_after_relaxing_A": {"symbols": ["O", "O", "O", "O", "O", "O", "O", "O", "O", "O", "O", "O", "O", "O", "O", "O", "O", "O", "O", "O", "O", "O", "O", "O", "O", "O", "O", "O", "O", "O", "O", "O", "O", "O", "O", "O", "Al", "Al", "Al", "Al", "Al", "Al", "Al", "Al", "Al", "Al", "Al", "Al", "Al", "Al", "Al", "Ga", "Ga", "Ga", "Al", "Al", "Al", "Ga", "Ga", "Ga", "O", "O", "O", "O", "O", "O", "O", "O", "O", "O", "O", "O", "O", "O", "O", "O", "O", "O", "O", "O", "O", "O", "O", "O", "O", "O", "O", "O", "O", "O", "O", "O", "O", "O", "O", "O", "Ga", "Ga", "Ga", "Ga", "Ga", "Ga", "Ga", "Ga", "Ga", "Ga", "Ga", "Ga", "Ga", "Ga", "Ga", "Ga", "Ga", "Ga", "Ga", "Ga", "Ga", "Ga", "Ga", "Ga"], "cell": [[14.651088, 0.0, 0.0], [0.0, 3.005, 0.0], [5.77983, 0.0, 27.693531]], "positions": [[3.329805, -0.0, 1.003639], [6.680024, 0.0, 5.525454], [10.090543, -0.0, 10.035647], [10.688938, 1.5025, 0.94815], [14.074837, 1.5025, 5.454315], [2.838473, 1.5025, 9.957967], [13.054622, 0.0, 0.913014], [1.825379, 0.0, 5.426829], [5.229739, 0.0, 9.93919], [5.64315, 1.5025, 0.91741], [9.042017, 1.5025, 5.475023], [12.451882, 1.5025, 9.984333], [8.18493, -0.0, 1.157843], [11.644867, 0.0, 5.654279], [15.058295, -0.0, 10.167148], [0.782045, 1.5025, 1.195373], [4.2348, 1.5025, 5.716948], [7.644189, 1.5025, 10.242596], [9.820885, 0.0, 3.364107], [13.234314, 0.0, 7.876976], [16.69425, 0.0, 12.373411], [2.583903, 1.5025, 3.288658], [5.993292, 1.5025, 7.814307], [9.446047, 1.5025, 12.335881], [4.998354, -0.0, 3.592065], [8.402713, 0.0, 8.104425], [11.824558, -0.0, 12.61824], [12.427299, 1.5025, 3.546921], [15.837163, 1.5025, 8.056231], [4.584942, 1.5025, 12.613845], [14.788637, 0.0, 3.495608], [3.548069, 0.0, 8.0058], [6.898287, 0.0, 12.527615], [7.389619, 1.5025, 3.573288], [10.804343, 1.5025, 8.07694], [14.190242, 1.5025, 12.583104], [4.984407, -0.0, -0.029566], [8.352249, 0.0, 4.543636], [11.762708, -0.0, 9.053658], [18.143801, 1.5025, 27.672381], [1.121423, 1.5025, 4.497349], [4.52873, 1.5025, 9.004028], [13.116472, 0.0, 4.477596], [1.875844, 0.0, 8.987619], [5.243685, 0.0, 13.560821], [5.699362, 1.5025, 4.527226], [9.10667, 1.5025, 9.033905], [12.515209, 1.5025, 13.552404], [14.632658, -0.0, 1.697632], [3.418921, 0.0, 6.206852], [6.818949, 0.0, 10.727642], [7.288208, 1.5025, 1.706977], [10.72867, 1.5025, 6.206453], [14.139198, 1.5025, 10.719138], [3.409143, -0.0, 2.803613], [6.809171, 0.0, 7.324402], [10.246522, 0.0, 11.833623], [10.739983, 1.5025, 2.812116], [14.15051, 1.5025, 7.324801], [2.939885, 1.5025, 11.824278], [13.447599, -0.0, 14.562845], [16.901383, 0.0, 19.272868], [5.650053, -0.0, 23.997063], [6.157227, 1.5025, 14.548197], [9.575839, 1.5025, 19.272868], [12.970387, 1.5025, 24.002577], [8.574571, -0.0, 14.574576], [11.960739, 0.0, 19.298006], [15.366368, -0.0, 24.016202], [15.884314, 1.5025, 14.618588], [4.635195, 1.5025, 19.298006], [8.03438, 1.5025, 24.021048], [3.799955, 0.0, 14.760862], [7.146394, 0.0, 19.497526], [10.542655, -0.0, 24.216869], [11.114662, 1.5025, 14.786206], [14.471938, 1.5025, 19.497526], [17.871181, 1.5025, 24.204103], [5.465267, 0.0, 17.007916], [8.861528, 0.0, 21.72726], [12.207967, -0.0, 26.463923], [12.787829, 1.5025, 17.020682], [16.187072, 1.5025, 21.72726], [19.544348, 1.5025, 26.438579], [15.292642, 0.0, 17.208584], [18.698271, 0.0, 21.926779], [7.433351, 0.0, 26.650209], [7.973542, 1.5025, 17.203737], [11.372727, 1.5025, 21.926779], [14.774696, 1.5025, 26.606197], [10.357869, 0.0, 17.227723], [13.757628, 0.0, 21.951918], [17.211411, 0.0, 26.66194], [17.688623, 1.5025, 17.222208], [6.432083, 1.5025, 21.951918], [9.850695, 1.5025, 26.676588], [15.200323, 0.0, 13.604804], [3.992117, 0.0, 18.262845], [7.392082, -0.0, 22.98477], [7.914385, 1.5025, 13.548582], [11.317661, 1.5025, 18.262845], [14.719627, 1.5025, 22.987977], [8.61584, 0.0, 18.240016], [12.015805, 0.0, 22.961941], [15.458688, -0.0, 27.619981], [15.939383, 1.5025, 18.236809], [19.341349, 1.5025, 22.961941], [8.093537, 1.5025, 27.676203], [10.236662, -0.0, 15.367084], [13.609768, 0.0, 20.093017], [17.018065, -0.0, 24.804835], [17.571035, 1.5025, 15.358118], [6.284224, 1.5025, 20.093017], [9.683027, 1.5025, 24.813182], [13.640945, 0.0, 16.419951], [17.049242, 0.0, 21.131768], [5.77126, 0.0, 25.857702], [6.324895, 1.5025, 16.411603], [9.723698, 1.5025, 21.131768], [13.087975, 1.5025, 25.866668]]}}, "run_times": ["r²SCAN relaxation of a strained layer in the DFT code, 2 runs (20 atoms): 15 to 22 s each on 16 vCPUs (AMD EPYC).", "r²SCAN bands and permittivity of a strained layer in the DFT code, 2 runs (20 atoms): 35 to 40 s each on 16 vCPUs (AMD EPYC).", "r²SCAN, HSE06, dielectric-dependent hybrid and spin–orbit levels of a strained layer in the DFT code, 2 runs (20 atoms): 28 to 45 s each on 16 vCPUs (AMD EPYC).", "r²SCAN relaxation of the superlattice (120 atoms): 33 s on 16 vCPUs (AMD EPYC)."]}